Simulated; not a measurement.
{"formula": "NaZnF4", "space_group": "P2_1/c", "property": "magnetic ground state among collinear orders", "method": {"name": "r²SCAN", "program": "dft", "known_error": "On insulators without a U in our tests, it told rightly whether a magnet has a net moment or is an antiferromagnet in 124 of 135, missed measured ordered moments by 0.4 μB on average, and gave an order to 9 of 22 that really have none. Its competing phases and elements may have used any of our builds. Put on one zero, their energies agreed within 0.13 meV per atom in nine of ten, but about one magnetic run in fifty ended in another state."}, "notes": ["The moments are spins alone, and a site's is that within a sphere whose radius is about 0.4 of its atom's shortest bond.", "A label such as F1 counts that element's sites, in the structure's order."], "caution": "Some of these results are doubtful; see the notes after them.", "structure": {"cell": {"a": 5.657, "b": 4.902, "c": 5.698, "beta": 107.35}, "sites": [["Na", "2a", 0, 0, 0], ["Zn", "2d", 0.5, 0, 0.5], ["F", "4e", 0.1852, 0.1408, 0.3901], ["F", "4e", 0.3832, 0.7255, 0.6681]], "relaxed_in": "r²SCAN", "starting_structure": "a calculated one from the Alexandria database"}, "values": {"magnetic_order": "ferromagnetic", "kind_of_order_is_decided_in_this_method": true, "net_moment_μB_per_formula_unit": 1.0, "magnetisation_T": 0.15, "site_moments_μB": {"Zn": 0.31, "F1": 0.18, "F2": 0.16}, "list_of_orders": [{"order": "parallel spins", "energy_meV_per_magnetic_atom": 0}, {"order": "spins opposed in none of the Zn–Zn pairs at 3.76 Å, none at 4.90 Å and all at 5.66 Å", "energy_meV_per_magnetic_atom": 1.2}, {"order": "spins opposed in 1/4 of the Zn–Zn pairs at 3.76 Å, half at 4.90 Å and none at 5.66 Å", "energy_meV_per_magnetic_atom": 6.0}, {"order": "spins opposed in half of the Zn–Zn pairs at 3.76 Å, all at 4.90 Å and none at 5.66 Å", "energy_meV_per_magnetic_atom": 11.2}, {"order": "spins opposed in all of the Zn–Zn pairs at 3.76 Å, none at 4.90 Å and none at 5.66 Å", "energy_meV_per_magnetic_atom": 26}]}, "ground_state": {"method": "r²SCAN", "program": "dft", "energy_above_hull_meV_per_atom": 19}, "notes_on_the_results": {"notes": ["By their coarse meshes of k-points, the list's energies can be several meV off.", "This is the lowest state found from 12 collinear starts. The list's distances and energies, per Zn, are from rougher runs with fewer k-points, on the structure relaxed from parallel spins. With the full k-points, and relaxed only where that promised a gain, the best other state lies 1.2 meV per Zn higher. The list leaves out further states, from +11.7 up.", "At its size, the gap in r²SCAN is typically 20 to 40% too narrow, by our tests, and can be under half the real one."]}}